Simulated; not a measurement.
{"property": "core-level binding energies and their shifts (XPS)", "surface": "bare AlN(10-10)", "species": "InMe3 (trimethylindium), after a reaction on the surface. It is split into CH3In (bonded to the surface's N) and 2 × CH3 (bonded to the surface's Al). Within the adsorbate 2 In–C bonds opened.", "structure_from": "r²SCAN+rVV10 in our DFT code relaxed it, after a search with a learned potential. That search was for the whole adsorbate and met this product on the way, so other products may lie lower, and the barrier to it wasn't calculated. In that functional it lies at -3.02 eV from the clean slab and the free adsorbate.", "series": ["Core levels of the products of the adsorption of the compounds MMe3 on bare AlN(10-10), changing the central atom M", "Core levels of the products of the adsorption of InMe3 on the bare nonpolar faces of hexagonal semiconductors, changing the compound", "Core levels of the products of the adsorption of InMe3 on AlN(10-10), changing how the surface is ended"], "slab": "The slab was cut from the bulk crystal, with 4 bilayers and a bare, relaxed back. The lowest 2 are held. Here its cell has 48 Al, 48 N, In, 3 C and 9 H in all, on 0.93 nm², which makes 1.08 of the added species per nm².", "definition": "A binding energy is the energy that takes one electron out of that atom's core shell, with the other electrons relaxed and the nuclei held, as in the main line of an X-ray photoelectron spectrum (XPS). It counts from the clean face's vacuum level, with the substrate's own lines held where they are on the clean face, as spectra are aligned in practice. A measured spectrum counts from the sample's Fermi level, and so lies several eV lower, so it's the distances between the lines here, the substrate's included, that compare with one. A shift is this line less the other, so that a positive one is a higher binding energy. Its initial-state part is the change in the depth of the shell's Kohn–Sham level without a hole, and its final-state part is the rest, which is negative where the hole is better screened. Satellites, multiplets and vibrations are left out.", "method": "Plane-wave PAW DFT in VASP 6.6.1, in r²SCAN, HSE06 and PBEsol, all on that one structure, with a cutoff of 450 eV, real-space projectors, Gaussian smearing of 0.05 eV, the Γ point, and the Coulomb kernel cut off across the vacuum. The PAW files are Al_GW, N_GW, In_d, C and H. Each energy is the difference of two self-consistent total energies, with and without the hole (ΔSCF). The hole is spherical and has no spin, and the rest of the core is frozen. The runs have no spin. The electron leaves the slab. Our own classical correction turns the thin slab, with a hole in every cell, into a thick solid with one hole. It treats the hole as a charge in a layered dielectric (after Komsa and Pasquarello, Phys. Rev. Lett. 110, 095505, 2013), whose permittivity is the slab's own answer to a field in r²SCAN. With a hole the bands' fillings are held, with few or no empty bands, so VASP's warnings of too few bands and of their order are expected. The energy is minimised until a step gains under 3 meV, or for at most 16 steps (twice, if those still gain over 30), in PBEsol from the ground state's orbitals, and then in each other functional from the last one's. That aims at the state which grows out of the ground state, though where the hole pulls an empty level down, electrons can drift into it. Charges are Bader's, from critic2, and count the hole's own. They're only a rough guide to a shift, since a hole makes its atom's basin swell, and the border between two atoms of one element moves easily. So a species' gain of Bader electrons overstates what the hole draws from the slab, most of all where its atom is bonded to the surface. A bond here is a distance within about 0.4 Å of the sum of two covalent radii.", "scale": "The calculation gives only differences, so each functional is made to match one measured line of each element, which no shift depends on: In 3d5/2 at 443.9 eV from the Fermi level in indium (as given by the X-Ray Data Booklet), with HSE06 made to match r²SCAN on InMe3 gas instead; C 1s at 290.84 eV in CH4 gas (as given by Wang and Chong, 2025); Al 2p3/2 at 72.7 eV from the Fermi level in aluminium (as given by Preobrajenski et al., 2021), with HSE06 made to match r²SCAN on AlCl3 gas instead; N 1s at 405.52 eV in NH3 gas (as given by Jana and Herbert, 2023). ", "known_errors": "Our lab check was on OH, water and small molecules on oxides, half of them on TiO₂. r²SCAN missed 14 measured shifts between two lines of one element in one sample by 0.30 eV on average, or 11% of their mean size (HSE06 by 0.31 eV and PBEsol by 0.29 eV), and by 1.1 at most, and had the right sign in 14 of the 14 of 0.2 eV or more. It missed 4 distances between lines of unlike elements by 0.34 eV on average, or 0.16% (HSE06 by 0.26 eV and PBEsol by 0.53 eV), and by 0.5 at most. That met our own marks. It had no case like this one, with such a species on this sort of substrate, so these values' errors may be larger. The scale of In and Al is set in a metallic crystal, and carries over to other materials less well. On such scales r²SCAN's binding energies of gases were off from measurements by -0.1 to +0.1 eV for Sn, -1.2 to -0.3 eV for Ti, -1.1 to -0.3 eV for Cr, +0.3 to +0.4 eV for Fe and +0.2 to +0.9 eV for Co (at most 0.3%), and no other element was tested. A distance between such a line and another element's has that error too, and shifts between like compounds should be surer. On the molecules by which we chose the PAW files, r²SCAN's shifts differed on average from those of all-electron PySCF, whose whole core relaxes, by 0.04 eV for In (2%; 3 molecules; 0.08 eV in the final-state part alone), 0.05 eV for C (1%; 10 molecules; 0.03 eV in the final-state part alone), 0.15 eV for Al (6%; 6 molecules; 0.09 eV in the final-state part alone) and 0.04 eV for N (1%; 8 molecules; 0.02 eV in the final-state part alone). In tests on a few insulators and semiconductors, a line moved by 0.03 eV on average and 0.16 at most with the holes twice as far apart, at the same coverage (21 holes, in PBEsol); by 0.03 eV on average and 0.10 at most with a thicker slab (9 holes, in PBEsol); by 0.01 eV on average and 0.08 at most with a finer k-mesh (15 holes, in PBEsol); by 0.03 eV on average and 0.13 at most with a cutoff of 600 eV and exact projectors (9 holes, in r²SCAN). Between our thin slabs of one compound, the distance of the substrate's own lines from each other varies by up to about 0.4 eV (0.7 in SrTiO₃). No shift of a surface species from a free molecule was checked against measurements, and such a one also has the error of the face's vacuum level. The lines are for this coverage, and include the field of the species in the other cells. In three PBEsol tests outside metals, a quarter of the coverage moved a line by 0.14 to 0.37 eV, or 14 to 27% of the species' change to the vacuum level. A line also depends on its structure: bonds 0.02 Å shorter moved one molecule's Hf 4f by 0.22 eV.", "substrate": {"about": "Its own lines are of a hole on one atom near the clean slab's middle, which is only 4 Å under its outermost atoms, moved by their initial-state shifts to the mean of that element's atoms there.", "binding_energy_eV": {"Al 2p3/2": {"r²SCAN": 77.53, "HSE06": 77.4, "PBEsol": 77.48}, "N 1s": {"r²SCAN": 401.11, "HSE06": 401.12, "PBEsol": 401.35}}, "electronic_permittivity_in_the_slab's_middle_in_r²SCAN": 4.4, "change_of_the_vacuum_level_from_the_clean_face's_in_r²SCAN_eV": -0.42}, "lines": [{"line": "In 3d5/2", "atom": "In1", "which_is": "In in CH3In, bonded to C, and to 2 N of the surface", "atoms_like_it_with_itself": 1, "bond_lengths_ang": {"C": [2.14], "surface N": [2.2, 2.22]}, "height_over_the_clean_face's_outermost_heavy_atom_ang": 1.7, "binding_energy_eV": {"r²SCAN": 450.26, "HSE06": 450.27, "PBEsol": 450.17}, "shifts": [{"from": "free InMe3's In bonded to 3 C", "eV": {"r²SCAN": -0.23, "HSE06": -0.22, "PBEsol": -0.33}, "initial-state_part_in_r²SCAN_eV": 1.27, "final-state_part_in_r²SCAN_eV": -1.5}], "in_r²SCAN": {"bader_charge_without_and_with_the_hole_e": [1.4, 1.71], "species'_gain_of_bader_electrons_with_the_hole": 0.36, "correction_for_the_hole's_images_already_included_eV": 3.65}}, {"line": "C 1s", "atom": "C2", "which_is": "C in CH3, bonded to 3 H, and to Al of the surface", "atoms_like_it_with_itself": 2, "bond_lengths_ang": {"H": [1.09, 1.1, 1.1], "surface Al": [2.01]}, "height_over_the_clean_face's_outermost_heavy_atom_ang": 2.1, "binding_energy_eV": {"r²SCAN": 288.17, "HSE06": 288.18, "PBEsol": 288.27}, "shifts": [{"from": "free InMe3's C bonded to 3 H and In", "eV": {"r²SCAN": -1.18, "HSE06": -1.21, "PBEsol": -1.2}, "initial-state_part_in_r²SCAN_eV": -0.1, "final-state_part_in_r²SCAN_eV": -1.08}], "in_r²SCAN": {"bader_charge_without_and_with_the_hole_e": [-0.68, -1.33], "species'_gain_of_bader_electrons_with_the_hole": 0.2, "range_of_the_like_atoms'_initial-state_shifts_from_this_one_eV": [0.0, 0.2], "correction_for_the_hole's_images_already_included_eV": 3.71}}, {"line": "C 1s", "atom": "C3", "which_is": "C in CH3In, bonded to 3 H and In", "atoms_like_it_with_itself": 1, "bond_lengths_ang": {"H": [1.09, 1.09, 1.09], "In": [2.14]}, "height_over_the_clean_face's_outermost_heavy_atom_ang": 3.7, "binding_energy_eV": {"r²SCAN": 289.48, "HSE06": 289.54, "PBEsol": 289.57}, "shifts": [{"from": "free InMe3's C bonded to 3 H and In", "eV": {"r²SCAN": 0.13, "HSE06": 0.16, "PBEsol": 0.1}, "initial-state_part_in_r²SCAN_eV": 1.4, "final-state_part_in_r²SCAN_eV": -1.27}], "in_r²SCAN": {"bader_charge_without_and_with_the_hole_e": [-0.38, -1.21], "species'_gain_of_bader_electrons_with_the_hole": 0.32, "correction_for_the_hole's_images_already_included_eV": 3.96}}, {"line": "Al 2p3/2", "atom": "Al4", "which_is": "surface Al bonded to 3 N, and to C of the species", "atoms_like_it_with_itself": 2, "bond_lengths_ang": {"N": [1.89, 1.89, 1.92], "species C": [2.01]}, "height_over_the_clean_face's_outermost_heavy_atom_ang": 0.1, "binding_energy_eV": {"r²SCAN": 77.55, "HSE06": 77.44, "PBEsol": 77.49}, "shifts": [{"from": "the substrate's own line", "eV": {"r²SCAN": 0.01, "HSE06": 0.03, "PBEsol": 0.01}, "initial-state_part_in_r²SCAN_eV": -0.07, "final-state_part_in_r²SCAN_eV": 0.08}], "in_r²SCAN": {"bader_charge_without_and_with_the_hole_e": [2.38, 2.58], "range_of_the_like_atoms'_initial-state_shifts_from_this_one_eV": [0.0, 0.12], "correction_for_the_hole's_images_already_included_eV": 3.46}}, {"line": "N 1s", "atom": "N5", "which_is": "surface N bonded to 3 Al, and to In of the species", "atoms_like_it_with_itself": 2, "bond_lengths_ang": {"Al": [1.85, 1.88, 1.91], "species In": [2.2]}, "height_over_the_clean_face's_outermost_heavy_atom_ang": 0.0, "binding_energy_eV": {"r²SCAN": 400.89, "HSE06": 400.94, "PBEsol": 401.15}, "shifts": [{"from": "the substrate's own line", "eV": {"r²SCAN": -0.22, "HSE06": -0.19, "PBEsol": -0.2}, "initial-state_part_in_r²SCAN_eV": -0.02, "final-state_part_in_r²SCAN_eV": -0.2}], "in_r²SCAN": {"bader_charge_without_and_with_the_hole_e": [-2.19, -1.68], "correction_for_the_hole's_images_already_included_eV": 3.46}}], "agreement_of_the_functionals": {"shifts_whose_sign_they_agree_on": 3, "shifts_whose_sign_they_disagree_on": 0, "other_shifts_within_0.1_eV_of_zero_in_one_or_more": 2, "their_mean_span": "0.05 eV, or 14% of the shifts' mean size"}, "clean_face's_top_atoms'_binding_energies_in_r²SCAN_eV": ["N bonded to 3 Al, 0.0 Å deep: 400.17", "Al bonded to 3 N, 0.2 Å deep: 78.31", "Al bonded to 4 N, 0.8 Å deep: 77.14", "N bonded to 4 Al, 0.8 Å deep: 401.69"], "structure": {"about": "In Å, with z along the outward normal. The atoms with lines are numbered, and the rest of the species and the slab's nearest atoms follow.", "cell_ang": [[10.556, 0.0, 0.0], [-4.685, 8.773, 0.0], [0.0, 0.0, 24.0]], "atoms": ["In1 0.00 0.00 0.00", "C2 2.64 -1.32 0.34", "C3 -0.41 0.75 1.96", "Al4 2.31 -0.94 -1.61", "N5 -1.26 -0.65 -1.69", "C -0.32 -2.75 0.35", "H 0.17 -2.21 1.17", "H 0.18 -3.73 0.36", "H -1.36 -2.89 0.69", "H -1.00 0.01 2.50", "H -0.97 1.68 1.89", "H 0.53 0.93 2.48", "H 2.12 -0.81 1.16", "H 2.58 -2.39 0.54", "H 3.69 -1.03 0.49", "Al -0.23 0.53 -2.68", "Al -2.95 -0.93 -2.45", "N 1.20 -2.16 -2.55", "N 3.94 -0.71 -2.55", "Al -0.43 -2.37 -1.63", "N 1.32 0.69 -1.65", "N -9.54 -5.11 -1.73", "N -6.80 -3.64 -1.74", "N -6.99 -6.58 -2.59", "Al -8.47 -3.83 -2.49", "Al 2.49 1.96 -2.43", "Al -5.70 -2.37 -2.47", "N -9.73 -8.04 -2.54", "N -2.69 -1.42 -4.32", "N 0.04 0.01 -4.42", "N -1.52 -3.63 -2.53", "Al 4.97 0.65 -1.91", "Al 0.94 -1.67 -4.34", "Al 3.64 -0.19 -4.36", "N -4.05 -2.18 -1.69", "Al -8.72 -6.64 -1.96", "Al -3.23 -3.73 -1.91", "Al -11.21 -5.32 -2.46"]}, "run_times": ["the ground state of a slab in VASP, in PBEsol and then r²SCAN and then HSE06, with its answer to a field (109 atoms): 575 s on 16 vCPUs (Intel Xeon).", "a core hole of a slab in VASP, in PBEsol and then r²SCAN and then HSE06, 5 runs (109 atoms): 324 to 425 s each on 16 vCPUs (AMD EPYC, Intel Xeon)."]}